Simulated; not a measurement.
{"formula": "CaAuGaAl", "space_group": "Cmc2_1", "property": "Bader charges", "method": {"name": "r²SCAN, with Bader's analysis of the density", "program": "our DFT code", "known_error": "In our tests on over 100 crystals, our DFT code's and VASP's mean charges of an element differed by 0.01 e in the median, and by about 0.3 e at most, in perchlorates, where our DFT code's match a calculation with all the electrons."}, "notes": ["A Bader charge is not an oxidation state: in a salt it's usually smaller, and in an alloy it also counts how the atoms share the space.", "Our own script averages the atoms' charges, and gives any maximum of the density on a bond between two like atoms of a non-metal or metalloid to those atoms.", "Electrons between the atoms, as in an electride, count as an atom's unless the density has a maximum there.", "The values leave out spin–orbit coupling."], "structure": {"cell": {"a": 4.43, "b": 10.329, "c": 6.881}, "sites": [["Ca", "4a", 0, 0.0799, 0], ["Au", "4a", 0, 0.2083, 0.4986], ["Ga", "4a", 0, 0.3747, 0.1975], ["Al", "4a", 0, 0.3628, 0.8104]], "relaxed_in": "r²SCAN", "starting_structure": "a calculated one from the Open Quantum Materials Database"}, "values": {"mean_charges_e": {"Ca": 1.37, "Au": -2.13, "Ga": -0.34, "Al": 1.11}, "mean_basin_volumes_Å3": {"Ca": 13.5, "Au": 30.9, "Ga": 21.2, "Al": 13.1}}, "ground_state": {"method": "r²SCAN", "program": "our DFT code", "energy_above_hull_meV_per_atom": 52, "magnetic_order": "none"}, "run_times": {"this_property": ["Our DFT code, r²SCAN single point with Bader charges (8 atoms, 576 k-points): 65 s on 4 vCPUs (Intel Xeon)."]}}